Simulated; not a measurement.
{"formula": "Na2Ti2Sb2O", "space_group": "I4/mmm", "property": "sound speeds, the Debye temperature, and rough estimates of the thermal conductivity", "method": {"name": "Christoffel's equation for sound, starting from the crystal as relaxed in RPBE", "program": "dft", "run_in": "RPBE", "by_quantity": ["Debye temperature, longitudinal speed of sound, transverse speed of sound: RPBE, from the elastic constants"], "in_general": "The elastic constants, from strained cells in the ground state's own method, give the speeds and the Debye temperature. Cahill's model gives the conductivity of a glass, and Slack's formula a rough one for the crystal, with no scattering calculated and the anharmonicity guessed from Poisson's ratio. In our test on 51 measured crystals, with r²SCAN's elastic constants, Slack's was typically off by a factor of 2.6, either way. The ground state's own program gives the stresses. Our own scripts fit the elastic constants to them, and apply the published formulas.", "caveats": ["The ground state's runs didn't search the filling of the open d or f shell, so a state of lower energy, perhaps with a gap, may have been missed."]}, "values": {"longitudinal_sound_speed_of_a_polycrystal_in_km/s": 4.29, "shear_sound_speed_of_a_polycrystal_in_km/s": 2.44, "Debye_mean_of_the_sound_speeds_in_km/s": 2.66, "highest_sound_speed_in_any_direction_in_km/s": 5.26, "lowest_sound_speed_in_any_direction_in_km/s": 2.19, "acoustic_impedance_of_a_polycrystal_in_MRayl": 19.0, "Debye_temperature_from_the_elastic_constants_in_K": 285, "least_lattice_thermal_conductivity_at_300_K_by_Cahill's_model_in_W/(m_K)": 0.62, "lattice_thermal_conductivity_at_300_K_by_Slack's_formula_in_W/(m_K)": null}, "structure": {"cell": {"a": 4.205, "c": 17.021}, "sites": [["Na", "4e", 0, 0, 0.1822], ["Ti", "4c", 0, 0.5, 0], ["Sb", "4e", 0, 0, 0.3804], ["O", "2a", 0, 0, 0]], "relaxed_in": "RPBE", "starting_structure": "a measured one from the Crystallography Open Database"}, "notes_on_the_results": {"notes": ["Sound, from the elastic constants by the DFT code's RPBE: in a polycrystal 4.29 km/s lengthwise and 2.44 in shear, from a bulk modulus of 46.3 GPa, a shear modulus of 26.4 GPa and a density of 4.43 g/cm³. Its acoustic impedance is 19.0 MRayl.", "The three waves' speeds in km/s are 4.68, 3.25 and 2.26 along a; 3.44, 2.26 and 2.26 along c. Over all directions they range from 2.19 to 5.26.", "Debye temperature: 285 K, from a mean speed of 2.66 km/s, which is over the single crystal's directions and weights the slowest waves most.", "Cahill's model gives 0.62 W/(m K) at 300 K for the conductivity that its lattice would have as a glass, which is roughly the least that it could have.", "In RPBE it is a metal, whose electrons carry and scatter heat, so Slack's estimate is left out."]}, "run_times": {"this_calculation": ["RPBE relaxation in a fixed cell for the elastic constants, 9 runs (14 atoms, 864 k-points, spin-polarised): from 4.1 min (5 steps) to 18 min (7 steps) on 16 vCPUs, summing to 88 min."]}}